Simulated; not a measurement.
{"formula": "K3AcBr6", "space_group": "P2_1/c", "property": "Bader charges", "method": {"name": "r²SCAN+rVV10, with Bader's analysis of the density", "program": "our DFT code", "known_error": "In our tests on over 100 crystals, our DFT code's and VASP's mean charges of an element differed by 0.01 e in the median, and by about 0.3 e at most, in perchlorates, where our DFT code's match a calculation with all the electrons."}, "notes": ["A Bader charge is not an oxidation state: in a salt it's usually smaller, and in an alloy it also counts how the atoms share the space.", "Our own script averages the atoms' charges, and gives any maximum of the density on a bond between two like atoms of a non-metal or metalloid to those atoms.", "The values leave out spin–orbit coupling.", "The remaining notes are on the crystal's structure and ground state.", "The gap of a halide in r²SCAN+rVV10 is typically 25 to 35% too narrow, by our tests.", "With spin–orbit coupling a gap in r²SCAN+rVV10 is usually too narrow, so it needn't be nearer the real one than the gap without."], "values": {"mean_charges_e": {"K": 0.85, "Ac": 2.16, "Br": -0.79}, "mean_basin_volumes_Å3": {"K": 22.4, "Ac": 25.3, "Br": 46.4}}, "structure": {"cell": {"a": 7.765, "b": 8.543, "c": 13.289, "beta": 121.95}, "sites": [["K", "2a", 0, 0, 0], ["K", "4e", 0.2003, 0.0923, 0.7388], ["Ac", "2d", 0.5, 0, 0.5], ["Br", "4e", 0.119, 0.1764, 0.4369], ["Br", "4e", 0.2499, 0.702, 0.4157], ["Br", "4e", 0.4106, 0.0696, 0.2533]], "relaxed_in": "r²SCAN+rVV10", "starting_structure": "a calculated one from the Alexandria database"}, "ground_state": {"method": "r²SCAN+rVV10", "program": "our DFT code", "energy_above_hull_meV_per_atom": 58, "magnetic_order": "none"}, "run_times": {"this_property": ["Our DFT code, r²SCAN+rVV10 single point with Bader charges (20 atoms, 60 k-points): 35 s on 16 vCPUs (Intel Xeon)."]}}